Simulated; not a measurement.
{"formula": "HfO2", "space_group": "C2/m", "property": "relaxed structure and formation energy", "method": {"name": "r²SCAN", "program": "dft", "known_error": "On oxides and halides in our tests, it missed measured formation enthalpies by 0.07 eV per atom and volumes by 1% on average. Its competing phases and elements may have used any of our builds. Put on one zero, their energies agreed within 0.13 meV per atom in nine of ten, but about one magnetic run in fifty ended in another state."}, "notes": ["A learned potential took the relaxation's first steps, and DFT finished it. No distortion of lower symmetry was looked for, except any that an order of spins or orbitals brings, so the crystal may be unstable against one.", "The values with spin–orbit coupling rest on a further run, with no atom moved. All the others leave it out.", "The hull is built from a list of measured and predicted phases of these elements, in the same method. Most of those were relaxed by a learned potential and then loosely by DFT, which in a few left the potential's cell as it was.", "In our tests the cohesive energies of 22 transition metals missed by 0.4 eV per atom on average, and a compound carries its elements' errors in proportion.", "A label such as Hf1 counts that element's sites, in the structure's order.", "The formation energy is relative to hcp Hf and O₂ molecules.", "The gap in r²SCAN is typically 20 to 30% too narrow, by our tests."], "caution": "Some of these results are doubtful; see the notes after them.", "values": {"formation_energy_eV_per_atom": -3.681, "energy_above_hull_meV_per_atom": 121, "cohesive_energy_eV_per_atom": 7.7, "band_gap_eV": 5.07, "gap_is_direct": false, "least_direct_gap_eV": 5.48, "density_g_per_cm3": 8.03, "volume_Å3_per_atom": 14.5, "magnetic_order": "none", "formation_energy_with_spin_orbit_eV_per_atom": -3.677, "band_gap_with_spin_orbit_eV": 5.05, "least_direct_gap_with_spin_orbit_eV": 5.47, "dimensions_of_bonding": 3, "is_polar": false, "nearest_neighbours_Å": {"Hf–O": 2.04}, "neighbours": {"Hf1": "6 O (2 at 2.07 and 4 at 2.09 Å) [HfO₆ octahedron, angles 79 to 101°]", "Hf2": "6 O (2 at 2.04, 2 at 2.10 and 2 at 2.14 Å)", "O1": "3 Hf (1 at 2.07 and 2 at 2.10 Å)", "O2": "3 Hf (1 at 2.04, 1 at 2.09 and 1 at 2.14 Å)"}, "shortest_distances_of_other_pairs_Å": {"Hf–Hf": 3.23}, "lowest_mixture_of_other_formulas": [{"formula": "Hf7O13", "space_group": "P-1", "share_of_atoms": 0.952, "formation_energy_eV_per_atom": -3.582, "structure_is_by_analogy": true}, {"formula": "O2", "space_group": "C2/m", "share_of_atoms": 0.048, "formation_energy_eV_per_atom": -0.028, "structure_is_from": "the Materials Project"}], "energy_above_that_mixture_meV_per_atom": -268}, "measured": ["Measured on HfO2 (monoclinic, P21/c): band gap 6.0 eV (approximate).", "Measured on HfO2 (amorphous): band gap 5.7 eV (electron energy loss spectroscopy).", "Measured on HfO2 (phase not stated): cohesive energy 7.815 eV per atom (heats of formation).", "Measured on HfO2 (monoclinic, P21/c): cohesive energy 7.6959 eV per atom (0 K).", "Measured on HfO2 (phase not stated): density 10.108 g/cm³ (X-ray diffraction).", "Measured on HfO2 (phase not stated): density 10.2 g/cm³.", "Measured on HfO2 (phase not stated): density 10.01 g/cm³.", "Measured on HfO2 (phase not stated): formation enthalpy -273.6 kcal/mol (298.15 K, combustion calorimetry).", "Measured on HfO2 (phase not stated): formation enthalpy -271 kcal/mol (298 K).", "Measured on HfO2 (phase not stated): formation enthalpy -271.5 kcal/mol, or -3.924 eV/atom (298 K).", "Measured on HfO2 (phase not stated): smallest direct gap 5.9 eV.", "Measured on HfO2 (monoclinic, P21/c): smallest direct gap 5.61 eV (powder, 300 K, diffuse reflectance).", "Measured on HfO2 (P21/c): volume 11.53 Å³/atom (diffraction)."], "structure": {"cell": {"a": 6.068, "b": 8.866, "c": 5.677, "beta": 121.26}, "sites": [["Hf", "2a", 0, 0, 0], ["Hf", "4h", 0, 0.1821, 0.5], ["O", "4i", 0.1762, 0, 0.7697], ["O", "8j", 0.2047, 0.1701, 0.2862]], "relaxed_in": "r²SCAN", "before_relaxation": {"source": "a calculated one from the Alexandria database", "space_group": "C2/m", "cell": {"a": 6.099, "b": 8.89, "c": 5.698, "beta": 121.22}, "sites": [["Hf", "2a", 0, 0, 0], ["Hf", "4h", 0, 0.1822, 0.5], ["O", "4i", 0.1755, 0, 0.7695], ["O", "8j", 0.2047, 0.1702, 0.2862]]}}, "notes_on_the_results": {"notes": ["Through its 6 O, Hf1 shares edges with 4 Hf, and corners with 4 Hf (Hf–O–Hf 156°). Through its 6 O, Hf2 shares edges with 5 Hf, and corners with 2 Hf (Hf–O–Hf 156°).", "The crystal lies 121 meV per atom above another structure of this formula, a measured one (COD 1528988) in space group P2_1/c. That structure has a formation energy of −3.802 eV per atom and 11.6 Å³ per atom, and is listed with 12 atoms in its primitive cell. On its own mesh of k-points, that structure's gap is 4.6 eV in r²SCAN.", "No moments survive from a start with parallel spins.", "The band gap is indirect, from Γ to the zone-boundary point k = (0, 1, 0). The least direct gap lies at Γ. Here k is in the reciprocal axes of the conventional cell."]}, "run_times": {"relaxation_and_ground_state": ["The learned potential PET-MAD, first guess at the structure, which DFT may not use (9 atoms): 22 s on 4 vCPUs (AMD EPYC).", "r²SCAN single point, 3 runs (9 atoms): from 4 s (45 k-points) to 25 s (288 k-points) on 4 vCPUs, summing to 46 s.", "r²SCAN relaxation (9 atoms, 72 k-points, 5 steps): 19 s on 4 vCPUs (Intel Xeon).", "r²SCAN single point with band energies, 2 runs (9 atoms, 72 k-points): 13 s (bands at 150 k-points) and 14 s (bands at 10 k-points) on 4 vCPUs.", "r²SCAN+SOC single point with band energies (9 atoms, 45 k-points, bands at 11 k-points): 11 s on 4 vCPUs (AMD EPYC).", "Together these used 8.3 vCPU-minutes."]}}